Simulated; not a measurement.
{"formula": "Y2MnIr4P3", "space_group": "P-4m2", "property": "Bader charges", "method": {"name": "r²SCAN, with Bader's analysis of the density", "program": "our DFT code", "known_error": "In our tests on over 100 crystals, our DFT code's and VASP's mean charges of an element differed by 0.01 e in the median, and by about 0.3 e at most, in perchlorates, where our DFT code's match a calculation with all the electrons."}, "notes": ["Sites are numbered by element in the order of the structure's list, and are given only where an element's atoms differ by 0.05 e or more.", "A Bader charge is not an oxidation state: in a salt it's usually smaller, and in an alloy it also counts how the atoms share the space.", "Our own script averages the atoms' charges, and gives any maximum of the density on a bond between two like atoms of a non-metal or metalloid to those atoms.", "Electrons between the atoms, as in an electride, count as an atom's unless the density has a maximum there.", "The values leave out spin–orbit coupling.", "The remaining notes are on the crystal's structure and ground state.", "r²SCAN can give a metal moments that are too large, or that the real one lacks, and can choose the wrong order."], "structure": {"cell": {"a": 4.037, "c": 9.913}, "sites": [["Y", "2g", 0, 0.5, 0.2515], ["Mn", "1a", 0, 0, 0], ["Ir", "1c", 0.5, 0.5, 0.5], ["Ir", "1d", 0, 0, 0.5], ["Ir", "2g", 0, 0.5, 0.8668], ["P", "1b", 0.5, 0.5, 0], ["P", "2g", 0, 0.5, 0.6379]], "relaxed_in": "r²SCAN", "starting_structure": "a calculated one from the Alexandria database"}, "values": {"mean_charges_e": {"Y": 1.8, "Mn": 0.71, "Ir": -0.87, "P": -0.28}, "charges_of_unlike_sites_e": {"Ir1": -0.55, "Ir2": -0.54, "Ir3": -1.19, "P1": -0.36, "P2": -0.24}, "mean_basin_volumes_Å3": {"Y": 14.0, "Mn": 10.7, "Ir": 19.8, "P": 14.6}}, "ground_state": {"method": "r²SCAN", "program": "our DFT code", "energy_above_hull_meV_per_atom": 46, "magnetic_order": "antiferromagnetic"}, "run_times": {"this_property": ["Our DFT code, r²SCAN single point with Bader charges (20 atoms, 288 k-points, spin-polarised): 91 s on 16 vCPUs (AMD EPYC)."]}}